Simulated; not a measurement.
{"formula": "CuInHfTe3", "space_group": "P2_1/m", "property": "band gap", "method": {"name": "HSE06, without phonons or spin–orbit coupling, but for the values that name the coupling", "program": "dft", "known_error": "In our tests on nine compounds of Cu with an early transition metal, HSE06 was usually too wide, by 0.3 eV on average, and in two such oxides of Ag it was within 0.25."}, "notes": ["HSE06's band edges were sought on its k-mesh, at points where the ground state's bands lie at or near their edges, and where its own levels pointed to a narrower gap. So a place that symmetry doesn't fix is usually taken from those bands, and is only rough.", "The change that spin–orbit coupling makes to the gap is from HSE06 made self-consistent with it.", "Coordinates of k are in the reciprocal axes of the conventional cell.", "The remaining notes are on the crystal's structure and ground state.", "The ground state's two gaps alone don't show whether spin–orbit coupling has inverted the bands."], "structure": {"cell": {"a": 8.419, "b": 4.05, "c": 10.574, "beta": 111.02}, "sites": [["Cu", "2e", 0.0815, 0.25, 0.1034], ["In", "2e", 0.2885, 0.25, 0.8019], ["Hf", "2e", 0.7086, 0.25, 0.6734], ["Te", "2e", 0.0597, 0.25, 0.343], ["Te", "2e", 0.5587, 0.25, 0.3731], ["Te", "2e", 0.7513, 0.25, 0.948]], "relaxed_in": "r²SCAN+rVV10", "starting_structure": "a calculated one from the Alexandria database"}, "values": {"band_gap_eV": 0.42, "gap_type": "indirect", "valence_top_at": "near k = (0.33, 0.04, −0.33)", "conduction_bottom_at": "near k = (0.13, 0, 0.12)", "least_direct_gap_eV": 0.64, "least_direct_gap_at": "near k = (0.26, 0.01, −0.37)", "band_gap_with_spin_orbit_eV": 0.32, "least_direct_gap_with_spin_orbit_eV": 0.55}, "ground_state": {"method": "r²SCAN+rVV10", "program": "dft", "energy_above_hull_meV_per_atom": 76, "band_gap_eV": 0.21, "band_gap_with_spin_orbit_eV": 0.14, "magnetic_order": "none"}, "notes_on_the_results": {"notes": ["At their nearest, the two edges' k-points lie 0.29 Å⁻¹ apart."]}, "run_times": {"this_property": ["HSE06 single point with band energies, 9 runs (12 atoms): from 25 s (12 k-points, bands at 11 k-points) to 68 s (30 k-points, bands at 14 k-points) on 16 vCPUs, summing to 6.5 min.", "HSE06 single point, 3 runs (12 atoms): from 28 s (12 k-points) to 51 s (48 k-points) on 16 vCPUs (Intel Xeon), summing to 1.8 min.", "HSE06+SOC single point with band energies, 3 runs (12 atoms, 30 k-points): from 5.3 min (bands at 4 k-points) to 6.8 min (bands at 13 k-points) on 32 vCPUs (Intel Xeon), summing to 18 min.", "Together these used 12 vCPU-hours."]}}